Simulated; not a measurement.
{"material": "amorphous Al₅₅Si₃₇Ti₈ oxide", "family": "amorphous high-κ oxides", "design": {"base": "Al", "second": "Ti", "second_percent": 8, "third": "Si", "third_percent": 37, "fourth": null, "fourth_percent": 0, "nitrogen": 0}, "nominal_atomic_percent": {"Al": 20.18, "O": 63.3, "Si": 13.58, "Ti": 2.94}, "method": "One cell of this glass, which learned potentials quenched from the melt and DFT then relaxed. One cell's values scatter about the glass's. Springs kept the hot anions from pairing. So fast a quench leaves more disorder than a real glass has, and the composition may really crystallise or unmix. VASP then calculated the cells in r²SCAN+rVV10 at one k-point, without spin. A cell counts as relaxed if no force is over 0.15 eV/Å. A learned potential proposes how the ions follow a strain or a field, and directions in which it slides are pinned. That can leave one cell's modulus a fifth too high. The moduli are Voigt's averages, an upper bound. Neighbours are counted within 1.32 times the cation's usual distance to its three nearest anions, and their means are over the cations. The mean bond length averages each kind of bond's median. The formation energy is from the elements' crystals and molecules, whose runs had their own cutoff and k-meshes, with no correction. The electrons' responses are plain r²SCAN's. The spectrum is of independent electrons on a finer mesh, with the empty bands raised by HSE06's shift. Tauc's line is fitted where α is 30,000 to 100,000 per cm, and no gap is given where it ends well below the cells' lowest transitions. The index is at 633 nm, from ε∞ in a finite field, with that spectrum's dispersion.", "check_against_measurements": {"summary": "Against measurements on dense films and bulk glasses of oxides and oxynitrides, this method's mean error, and its root-mean-square error in a change, were: density 1% low and 5% (45 cases); Young's modulus 18% low and 21% (29 cases); index 1% high and 3% (34 cases); dielectric constant κ 3% low and 37% (76 cases); Tauc gap 13% low and 23% (31 cases, and 1 with no value). Over amorphous materials of all sorts, they were 1% high and 2% for 50 bond lengths, and 1% high and 13% for 53 coordination numbers. No formation energy or thermal conductivity was compared.", "properties": {"density": {"bar": "met", "least_change_taken_as_resolved": "12%"}, "Young's modulus": {"bar": "missed, with an error in a change of 21% (23% among films), against a bar of 11% and 64% for predicting no change", "least_change_taken_as_resolved": "26%"}, "refractive index": {"bar": "missed, with an error in a change of 4.1% among films, against a bar of 3.5% and 19% for predicting no change", "least_change_taken_as_resolved": "7%"}, "dielectric constant κ": {"bar": "missed, with an error in a change of 37% (45% among films), against a bar of 15% and 90% for predicting no change", "least_change_taken_as_resolved": "57%"}, "Tauc gap": {"bar": "missed, with an error in a change of 23%, against a bar of 9% and 39% for predicting no change", "least_change_taken_as_resolved": "26%"}, "mean bond length": {"bar": "missed, with an error in a change of 2.7% among films, against a bar of 2% and 22% for predicting no change", "least_change_taken_as_resolved": "4%"}, "mean coordination number": {"bar": "missed, with an error in a change of 13% (15% among films), against a bar of 10% and 69% for predicting no change", "least_change_taken_as_resolved": "17%"}}}, "atoms_in_the_cell": {"Al": 20, "O": 64, "Si": 14, "Ti": 3}, "density_g_per_cm3": 2.813, "youngs_modulus_gpa": 96.913, "mean_coordination": 4.378, "mean_bond_length_angstrom": 1.757, "formation_energy_ev_per_atom": -3.076, "static_dielectric_constant": 7.464, "refractive_index": 1.649, "tauc_gap_ev": 4.441, "bulk_modulus_gpa": 82.794, "shear_modulus_gpa": 37.134, "electronic_dielectric_constant": 2.665, "hse06_gap_between_levels_at_gamma_ev": 3.182, "failures": [], "structure_from_the_learned_potential": {"cubic_cell_side_angstrom": 10.76, "positions_angstrom": {"Al": [[10.592, 2.573, 8.553], [4.539, 9.522, 8.256], [10.306, 5.503, 1.31], [2.909, 6.807, 6.079], [8.598, 10.144, 10.22], [2.28, 5.11, 2.119], [0.048, 6.5, 4.455], [5.64, 9.731, 0.409], [6.669, 0.989, 1.916], [0.125, 5.469, 7.177], [5.103, 1.52, 9.464], [0.532, 2.685, 1.151], [4.438, 1.414, 6.859], [8.349, 6.977, 6.337], [2.219, 0.635, 8.872], [0.574, 1.097, 6.12], [1.94, 8.296, 2.797], [8.793, 6.708, 9.379], [4.828, 2.893, 4.113], [8.544, 0.668, 4.457]], "O": [[0.785, 8.202, 4.23], [9.473, 7.58, 5.107], [7.211, 10.58, 0.457], [3.161, 6.19, 7.661], [9.43, 6.222, 0.098], [4.948, 0.309, 4.366], [5.179, 7.998, 8.458], [5.125, 10.428, 6.813], [1.115, 9.194, 1.529], [8.881, 8.531, 9.335], [5.304, 2.582, 10.75], [5.019, 10.704, 1.77], [2.939, 4.188, 9.315], [2.941, 0.768, 6.074], [3.557, 4.123, 1.413], [2.611, 6.689, 2.681], [0.714, 5.501, 8.819], [4.389, 6.384, 5.217], [6.313, 6.72, 3.336], [0.856, 1.271, 7.914], [9.881, 3.701, 1.458], [5.317, 2.387, 2.498], [1.97, 0.287, 10.512], [3.299, 9.313, 3.204], [1.446, 3.406, 2.511], [7.115, 6.402, 9.263], [4.964, 10.499, 9.704], [5.172, 4.501, 7.697], [10.072, 9.187, 6.923], [0.138, 5.873, 2.856], [9.331, 6.288, 7.652], [10.186, 10.495, 10.606], [0.461, 1.088, 1.699], [2.86, 1.167, 3.123], [7.615, 8.406, 7.011], [6.85, 6.173, 5.807], [7.324, 0.284, 3.315], [6.011, 4.74, 1.519], [7.739, 2.322, 1.514], [5.208, 2.619, 5.82], [8.991, 2.475, 3.858], [3.097, 8.549, 5.934], [7.312, 0.341, 5.813], [9.534, 1.441, 6.172], [8.894, 2.307, 8.77], [7.791, 3.443, 6.413], [1.253, 5.187, 0.596], [0.87, 2.24, 4.819], [9.714, 10.184, 4.382], [1.194, 6.203, 5.898], [2.746, 9.886, 8.02], [4.661, 5.923, 9.891], [6.171, 1.732, 8.073], [5.972, 8.683, 4.97], [1.027, 10.168, 5.744], [5.816, 8.056, 0.241], [10.644, 3.67, 7.15], [0.702, 3.087, 10.07], [3.204, 3.439, 4.303], [3.651, 1.637, 8.461], [9.822, 5.072, 5.228], [8.261, 10.628, 8.445], [5.945, 4.298, 4.196], [8.144, 4.74, 2.895]], "Si": [[5.764, 7.085, 4.832], [3.984, 5.238, 8.607], [1.476, 4.596, 9.85], [10.439, 9.048, 5.22], [5.759, 7.111, 9.688], [4.992, 3.496, 1.263], [5.982, 10.249, 5.356], [0.762, 10.548, 0.756], [6.59, 5.191, 2.936], [2.059, 2.473, 3.722], [2.536, 9.958, 6.338], [8.631, 3.245, 2.417], [8.735, 9.183, 7.806], [3.965, 10.72, 3.076]], "Ti": [[6.148, 4.303, 6.211], [7.901, 1.55, 7.524], [9.527, 3.379, 5.546]]}}, "structure_relaxed_by_dft": {"cubic_cell_side_angstrom": 10.743, "positions_angstrom": {"Al": [[10.599, 2.567, 8.556], [4.625, 9.544, 8.13], [10.264, 5.468, 1.303], [2.909, 6.788, 6.019], [8.579, 10.081, 10.252], [2.302, 5.117, 2.088], [0.028, 6.492, 4.441], [5.618, 9.705, 0.385], [6.624, 0.881, 2.031], [0.141, 5.475, 7.165], [5.109, 1.535, 9.427], [0.538, 2.697, 1.132], [4.389, 1.394, 6.789], [8.306, 6.987, 6.338], [2.252, 0.63, 8.875], [0.711, 1.139, 6.128], [1.928, 8.286, 2.825], [8.749, 6.659, 9.349], [4.851, 2.787, 4.129], [8.595, 0.705, 4.596]], "O": [[0.763, 8.193, 4.226], [9.443, 7.56, 5.115], [7.22, 10.48, 0.587], [3.162, 6.112, 7.571], [9.376, 6.135, 0.073], [4.823, 0.504, 4.328], [5.167, 7.988, 8.395], [5.105, 10.459, 6.661], [1.148, 9.205, 1.55], [8.837, 8.485, 9.336], [5.291, 2.58, 10.721], [4.986, 10.645, 1.781], [2.933, 4.159, 9.284], [2.818, 0.807, 6.058], [3.574, 4.114, 1.427], [2.597, 6.681, 2.696], [0.727, 5.528, 8.804], [4.387, 6.449, 5.129], [6.349, 6.702, 3.302], [0.894, 1.281, 7.933], [9.845, 3.664, 1.465], [5.336, 2.344, 2.488], [1.981, 0.322, 10.523], [3.263, 9.324, 3.282], [1.438, 3.447, 2.492], [7.071, 6.363, 9.217], [5.025, 10.49, 9.638], [5.211, 4.497, 7.695], [10.031, 9.171, 6.925], [0.079, 5.906, 2.833], [9.302, 6.262, 7.623], [10.183, 10.429, 10.588], [0.396, 1.107, 1.687], [2.753, 1.173, 2.999], [7.577, 8.42, 7.004], [6.827, 6.192, 5.766], [7.118, 0.194, 3.608], [6.041, 4.697, 1.514], [7.765, 2.142, 1.644], [5.215, 2.629, 5.85], [8.971, 2.415, 3.904], [3.057, 8.523, 5.926], [7.337, 0.438, 5.908], [9.608, 1.426, 6.175], [8.915, 2.332, 8.798], [7.81, 3.43, 6.408], [1.249, 5.183, 0.595], [0.858, 2.277, 4.79], [9.633, 10.125, 4.34], [1.187, 6.193, 5.868], [2.796, 9.892, 7.994], [4.603, 5.931, 9.856], [6.209, 1.763, 8.096], [5.991, 8.762, 4.848], [0.99, 10.149, 5.738], [5.776, 8.031, 0.216], [10.672, 3.672, 7.155], [0.708, 3.099, 10.063], [3.234, 3.37, 4.293], [3.664, 1.634, 8.418], [9.829, 5.034, 5.192], [8.236, 10.615, 8.496], [5.925, 4.258, 4.195], [8.131, 4.663, 2.926]], "Si": [[5.771, 7.15, 4.773], [3.98, 5.206, 8.563], [1.484, 4.607, 9.827], [10.401, 9.036, 5.218], [5.721, 7.098, 9.636], [5.001, 3.469, 1.265], [6.1, 10.39, 5.08], [0.762, 10.546, 0.768], [6.588, 5.154, 2.947], [2.042, 2.491, 3.684], [2.51, 9.932, 6.324], [8.631, 3.175, 2.455], [8.697, 9.18, 7.82], [3.875, 10.74, 3.046]], "Ti": [[6.17, 4.298, 6.201], [7.898, 1.57, 7.559], [9.556, 3.363, 5.578]]}}, "run_times": ["melt and quench on the learned potential PET-MAD-S 1.6 (with VASP's single points, to correct its pressure), 6 runs (98 to 101 atoms): 2,735 to 3,035 s each on 4 vCPUs (Intel Xeon).", "r²SCAN+rVV10 relaxation in VASP, 6 runs (98 to 101 atoms): 186 to 714 s each on 16 vCPUs (AMD EPYC, Intel Xeon).", "r²SCAN response to a field in VASP, 4 runs (98 to 101 atoms): 686 to 3,001 s each on 16 vCPUs (AMD EPYC, Intel Xeon).", "r²SCAN+rVV10 force constants in VASP, 4 runs (98 to 101 atoms): 502 to 2,577 s each on 16 vCPUs (AMD EPYC, Intel Xeon).", "r²SCAN+rVV10 elastic constants in VASP, 6 runs (98 to 101 atoms): 934 to 1,396 s each on 16 vCPUs (AMD EPYC, Intel Xeon).", "HSE06 levels in VASP, 4 runs (98 to 101 atoms): 120 to 285 s each on 16 vCPUs (AMD EPYC, Intel Xeon).", "r²SCAN optical spectrum in VASP, 4 runs (98 to 101 atoms): 298 to 675 s each on 16 vCPUs (AMD EPYC, Intel Xeon)."]}